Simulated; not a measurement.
{"material": "monolayer ZrSe₃ on Pt(111)", "family": "contacts to monolayer semiconductors", "design": {"channel": "ZrSe3", "contact": "Pt", "face": null}, "system": "monolayer ZrSe₃ on Pt(111)", "channel": "ZrSe₃", "contact": "Pt", "contact_structure": "fcc", "contact_face": "(111)", "method": "One unstrained sheet on a slab of the contact, relaxed in r²SCAN+rVV10 by our DFT code, with 0.1 eV of Gaussian smearing, from a structure that the learned potential PET-MAD had chosen and relaxed. The free sheet's HSE06 band edges, with spin–orbit shifts from r²SCAN in VASP, are placed by the electrostatic potential at the sheet's innermost atoms. The values are the cells' weighted mean.", "check_against_measurements": {"summary": "Against published spectra of 18 monolayers on clean conductors (such as those of Bruix et al.), hole barriers were 0.20 eV off (root mean square, and 0.64 at worst), and the change from one channel to another 0.13 eV off, while three monolayer transistors' electron barriers (Xing et al. and Liu et al.) were 0.16 to 0.63 eV under the calculated ones. The change from one contact to another is much less sure: in those spectra it was 0.23 eV off, no better than predicting no change (0.20), and in devices, mostly of thicker flakes that were calculated as one sheet, it was 0.34 eV off against 0.42, a gain that rests on one laboratory's series, with only 5 of 14 large calculated changes measured at half their size or more. One more measured contact gave no result, as its relaxation didn't settle. A later comparison, with one spectrum each of MoSSe, WSSe, PtTe₂, phosphorene, arsenene and PbI₂ (such as that of Sakano et al.), was worse: their hole barriers were 0.38 eV off (0.73 for phosphorene), and a change of channel 0.41 eV, against 0.73 for predicting none. Beyond those, only the dichalcogenides of Mo and W, PtSe₂, InSe and GaSe were compared. The other properties, the metallic compounds and most of the other contacts weren't.", "properties": {"electron barrier": {"bar": "missed, with an error of 0.23 eV in a change of contact in spectra, against 0.20 for predicting no change, though it met the bar in devices and, over all the spectra, for a change of channel", "least_change_taken_as_resolved": "0.45 eV"}, "hole barrier": {"bar": "missed, with an error of 0.23 eV in a change of contact in spectra, against 0.20 for predicting no change, though it met the bar in devices and, over all the spectra, for a change of channel", "least_change_taken_as_resolved": "0.45 eV"}}, "failed": {"a barrier's change between two contacts, against spectra": "an error in a change of 0.23 eV, against a bar of 0.40 and 0.20 for predicting no change, though it beat that against devices"}}, "limits": "This is an ideal, clean and static contact to an undoped sheet, unlike a metal that is evaporated straight onto one. The free sheet's edges are moved rigidly, which leaves out the contact's screening of the gap and the mixing of their states. Barriers read from transistors can be far lower. Only pure Fe, Co and Ni have spin, and no charge density wave is looked for, though a contact's free top layer can relax into one. The sheet can shift one thin slab's work function by up to about 0.3 eV.", "caution": "Some of these results are doubtful; see the notes after them.", "definitions": "The electron barrier is the sheet's conduction edge less the Fermi level, and the hole barrier the Fermi level less its valence edge. The spacing is between the two facing planes of atoms. The work of separation parts the two without letting either relax.", "free_sheet": {"structure": "ZrSe₃ type", "lattice_A": [3.761, 5.448], "ionisation_energy_eV": 5.752, "electron_affinity_eV": 4.528}, "values": {"electron_barrier_eV": 0.337, "hole_barrier_eV": 0.887, "work_function_of_slab_underside_eV": 5.799, "vacuum_level_change_on_adding_sheet_eV": -0.826, "rigid_work_of_separation_J_per_m2": 1.785, "spacing_between_outer_planes_A": 2.417}, "cells": [{"contact_thickness": "4 planes", "contact_strains": [0.0432, -0.0184], "area_A2": 81.97, "weight": 0.5, "values": {"electron_barrier_eV": 0.34, "hole_barrier_eV": 0.884, "work_function_of_slab_underside_eV": 5.821, "vacuum_level_change_on_adding_sheet_eV": -0.855, "rigid_work_of_separation_J_per_m2": 1.732, "spacing_between_outer_planes_A": 2.422}, "largest_force_eV_per_A": 0.01, "structure_from_learned_potential": {"cell_A": [[0.0, 5.448, 0.0], [-15.044, 0.0, 0.0], [0.0, 0.0, 29.409]], "symbols": ["Zr", "Zr", "Se", "Se", "Se", "Se", "Se", "Se", "Zr", "Zr", "Se", "Se", "Se", "Se", "Se", "Se", "Zr", "Zr", "Se", "Se", "Se", "Se", "Se", "Se", "Zr", "Zr", "Se", "Se", "Se", "Se", "Se", "Se", "Pt", "Pt", "Pt", "Pt", "Pt", "Pt", "Pt", "Pt", "Pt", "Pt", "Pt", "Pt", "Pt", "Pt", "Pt", "Pt", "Pt", "Pt", "Pt", "Pt", "Pt", "Pt", "Pt", "Pt", "Pt", "Pt", "Pt", "Pt", "Pt", "Pt", "Pt", "Pt", "Pt", "Pt", "Pt", "Pt", "Pt", "Pt", "Pt", "Pt", "Pt", "Pt", "Pt", "Pt", "Pt", "Pt", "Pt", "Pt"], "positions_A": [[-11.933, 4.802, 20.758], [-10.064, 7.71, 17.644], [-11.989, 6.354, 16.175], [-10.064, 5.975, 22.409], [-12.072, 9.08, 16.22], [-10.063, 9.065, 22.366], [-11.885, 7.555, 19.716], [-10.065, 10.338, 18.723], [-8.194, 4.803, 20.757], [-6.299, 7.5, 17.835], [-8.13, 6.356, 16.187], [-6.291, 5.942, 22.381], [-8.053, 9.081, 16.231], [-6.317, 9.033, 22.365], [-8.238, 7.557, 19.714], [-6.301, 10.223, 18.816], [-4.411, 4.735, 20.758], [-2.541, 7.284, 17.644], [-4.548, 5.91, 16.217], [-2.54, 5.907, 22.382], [-4.47, 8.638, 16.178], [-2.541, 8.997, 22.391], [-4.362, 7.434, 19.716], [-2.544, 10.104, 18.722], [-0.672, 4.733, 20.756], [1.224, 7.494, 17.834], [-0.53, 5.91, 16.227], [1.206, 5.94, 22.38], [-0.61, 8.637, 16.188], [1.232, 9.03, 22.365], [-0.715, 7.432, 19.714], [1.222, 10.218, 18.816], [-0.111, 0.194, 13.807], [-0.09, 2.909, 13.787], [-2.574, 1.498, 13.708], [-5.044, 0.149, 13.806], [-2.573, 4.223, 13.715], [-5.048, 2.862, 13.786], [-7.614, 1.196, 13.785], [-10.094, -0.131, 13.714], [-7.628, 3.91, 13.808], [-10.093, 2.594, 13.707], [-12.572, 1.234, 13.784], [-12.561, 3.946, 13.807], [-14.208, 4.086, 11.501], [-14.208, 1.362, 11.501], [-1.672, 5.448, 11.501], [-4.179, 4.086, 11.501], [-1.672, 2.724, 11.501], [-4.179, 1.362, 11.501], [-6.686, 0.0, 11.501], [-9.194, 4.086, 11.501], [-6.686, 2.724, 11.501], [-9.194, 1.362, 11.501], [-11.701, 5.448, 11.501], [-11.701, 2.724, 11.501], [-13.373, 2.724, 9.268], [-13.373, 0.0, 9.268], [-0.836, 4.086, 9.268], [-3.343, 2.724, 9.268], [-0.836, 1.362, 9.268], [-3.343, 0.0, 9.268], [-5.851, 4.086, 9.268], [-8.358, 2.724, 9.268], [-5.851, 1.362, 9.268], [-8.358, 0.0, 9.268], [-10.865, 4.086, 9.268], [-10.865, 1.362, 9.268], [-12.537, 1.362, 7.0], [-12.537, 4.086, 7.0], [-15.044, 2.724, 7.0], [-2.507, 1.362, 7.0], [0.0, 0.0, 7.0], [-2.507, 4.086, 7.0], [-5.015, 2.724, 7.0], [-7.522, 1.362, 7.0], [-5.015, 0.0, 7.0], [-7.522, 4.086, 7.0], [-10.03, 2.724, 7.0], [-10.03, 0.0, 7.0]]}, "structure_after_dft": {"cell_A": [[0.0, 5.448, 0.0], [-15.044, 0.0, 0.0], [0.0, 0.0, 29.409]], "symbols": ["Zr", "Zr", "Se", "Se", "Se", "Se", "Se", "Se", "Zr", "Zr", "Se", "Se", "Se", "Se", "Se", "Se", "Zr", "Zr", "Se", "Se", "Se", "Se", "Se", "Se", "Zr", "Zr", "Se", "Se", "Se", "Se", "Se", "Se", "Pt", "Pt", "Pt", "Pt", "Pt", "Pt", "Pt", "Pt", "Pt", "Pt", "Pt", "Pt", "Pt", "Pt", "Pt", "Pt", "Pt", "Pt", "Pt", "Pt", "Pt", "Pt", "Pt", "Pt", "Pt", "Pt", "Pt", "Pt", "Pt", "Pt", "Pt", "Pt", "Pt", "Pt", "Pt", "Pt", "Pt", "Pt", "Pt", "Pt", "Pt", "Pt", "Pt", "Pt", "Pt", "Pt", "Pt", "Pt"], "positions_A": [[-11.947, 4.81, 20.691], [-10.082, 7.712, 17.576], [-11.99, 6.326, 16.184], [-10.078, 5.995, 22.325], [-12.086, 9.087, 16.214], [-10.077, 9.082, 22.307], [-11.905, 7.558, 19.676], [-10.08, 10.338, 18.682], [-8.209, 4.811, 20.689], [-6.317, 7.494, 17.777], [-8.167, 6.332, 16.188], [-6.295, 5.941, 22.31], [-8.076, 9.092, 16.218], [-6.34, 9.034, 22.303], [-8.251, 7.559, 19.674], [-6.316, 10.216, 18.761], [-4.425, 4.72, 20.691], [-2.56, 7.27, 17.576], [-4.564, 5.895, 16.214], [-2.554, 5.896, 22.308], [-4.468, 8.656, 16.185], [-2.555, 8.983, 22.324], [-4.383, 7.421, 19.676], [-2.558, 10.09, 18.682], [-0.687, 4.719, 20.688], [1.205, 7.488, 17.776], [-0.554, 5.89, 16.217], [1.182, 5.942, 22.307], [-0.645, 8.65, 16.188], [1.228, 9.034, 22.305], [-0.728, 7.42, 19.674], [1.206, 10.213, 18.761], [-0.115, 0.204, 13.81], [-0.118, 2.917, 13.8], [-2.592, 1.484, 13.747], [-5.066, 0.151, 13.814], [-2.596, 4.21, 13.696], [-5.052, 2.862, 13.806], [-7.64, 1.171, 13.8], [-10.117, -0.123, 13.696], [-7.636, 3.884, 13.81], [-10.113, 2.603, 13.747], [-12.574, 1.224, 13.806], [-12.588, 3.936, 13.814], [-14.208, 4.086, 11.515], [-14.208, 1.362, 11.515], [-1.672, 5.448, 11.515], [-4.179, 4.086, 11.515], [-1.672, 2.724, 11.515], [-4.179, 1.362, 11.515], [-6.686, 0.0, 11.515], [-9.194, 4.086, 11.515], [-6.686, 2.724, 11.515], [-9.194, 1.362, 11.515], [-11.701, 5.448, 11.515], [-11.701, 2.724, 11.515], [-13.373, 2.724, 9.304], [-13.373, 0.0, 9.304], [-0.836, 4.086, 9.304], [-3.343, 2.724, 9.304], [-0.836, 1.362, 9.304], [-3.343, 0.0, 9.304], [-5.851, 4.086, 9.304], [-8.358, 2.724, 9.304], [-5.851, 1.362, 9.304], [-8.358, 0.0, 9.304], [-10.865, 4.086, 9.304], [-10.865, 1.362, 9.304], [-12.537, 1.362, 7.049], [-12.537, 4.086, 7.049], [-15.044, 2.724, 7.049], [-2.507, 1.362, 7.049], [0.0, 0.0, 7.049], [-2.507, 4.086, 7.049], [-5.015, 2.724, 7.049], [-7.522, 1.362, 7.049], [-5.015, 0.0, 7.049], [-7.522, 4.086, 7.049], [-10.03, 2.724, 7.049], [-10.03, 0.0, 7.049]]}}, {"contact_thickness": "5 planes", "contact_strains": [0.0432, -0.0184], "area_A2": 81.97, "weight": 0.5, "values": {"electron_barrier_eV": 0.335, "hole_barrier_eV": 0.889, "work_function_of_slab_underside_eV": 5.777, "vacuum_level_change_on_adding_sheet_eV": -0.797, "rigid_work_of_separation_J_per_m2": 1.837, "spacing_between_outer_planes_A": 2.411}, "largest_force_eV_per_A": 0.018, "structure_from_learned_potential": {"cell_A": [[0.0, 5.448, 0.0], [-15.044, 0.0, 0.0], [0.0, 0.0, 31.663]], "symbols": ["Zr", "Zr", "Se", "Se", "Se", "Se", "Se", "Se", "Zr", "Zr", "Se", "Se", "Se", "Se", "Se", "Se", "Zr", "Zr", "Se", "Se", "Se", "Se", "Se", "Se", "Zr", "Zr", "Se", "Se", "Se", "Se", "Se", "Se", "Pt", "Pt", "Pt", "Pt", "Pt", "Pt", "Pt", "Pt", "Pt", "Pt", "Pt", "Pt", "Pt", "Pt", "Pt", "Pt", "Pt", "Pt", "Pt", "Pt", "Pt", "Pt", "Pt", "Pt", "Pt", "Pt", "Pt", "Pt", "Pt", "Pt", "Pt", "Pt", "Pt", "Pt", "Pt", "Pt", "Pt", "Pt", "Pt", "Pt", "Pt", "Pt", "Pt", "Pt", "Pt", "Pt", "Pt", "Pt", "Pt", "Pt", "Pt", "Pt", "Pt", "Pt", "Pt", "Pt", "Pt", "Pt", "Pt", "Pt"], "positions_A": [[-19.46, 4.735, 23.013], [-17.591, 7.287, 19.898], [-19.598, 5.913, 18.471], [-17.59, 5.907, 24.637], [-19.52, 8.641, 18.433], [-17.59, 8.997, 24.646], [-19.412, 7.434, 21.97], [-17.593, 10.105, 20.977], [-15.721, 4.734, 23.01], [-13.825, 7.495, 20.088], [-15.579, 5.914, 18.482], [-13.844, 5.941, 24.635], [-15.658, 8.641, 18.444], [-13.817, 9.032, 24.62], [-15.765, 7.433, 21.968], [-13.828, 10.22, 21.07], [-11.938, 4.803, 23.013], [-10.069, 7.707, 19.897], [-11.995, 6.352, 18.43], [-10.068, 5.977, 24.663], [-12.077, 9.078, 18.474], [-10.068, 9.066, 24.62], [-11.89, 7.556, 21.97], [-10.071, 10.337, 20.977], [-8.198, 4.804, 23.011], [-6.304, 7.5, 20.09], [-8.134, 6.353, 18.443], [-6.296, 5.943, 24.635], [-8.057, 9.078, 18.486], [-6.323, 9.033, 24.619], [-8.244, 7.558, 21.968], [-6.306, 10.223, 21.071], [-0.121, 0.209, 16.064], [-0.099, 2.924, 16.044], [-2.58, 1.51, 15.966], [-5.046, 0.157, 16.062], [-2.578, 4.236, 15.973], [-5.05, 2.87, 16.043], [-7.623, 1.182, 16.042], [-10.099, -0.143, 15.972], [-7.638, 3.895, 16.065], [-10.099, 2.583, 15.965], [-12.574, 1.227, 16.041], [-12.563, 3.939, 16.063], [-14.208, 4.086, 13.75], [-14.208, 1.362, 13.75], [-1.672, 5.448, 13.75], [-4.179, 4.086, 13.75], [-1.672, 2.724, 13.75], [-4.179, 1.362, 13.75], [-6.686, 0.0, 13.75], [-9.194, 4.086, 13.75], [-6.686, 2.724, 13.75], [-9.194, 1.362, 13.75], [-11.701, 5.448, 13.75], [-11.701, 2.724, 13.75], [-13.373, 2.724, 11.505], [-13.373, 0.0, 11.505], [-0.836, 4.086, 11.505], [-3.343, 2.724, 11.505], [-0.836, 1.362, 11.505], [-3.343, 0.0, 11.505], [-5.851, 4.086, 11.505], [-8.358, 2.724, 11.505], [-5.851, 1.362, 11.505], [-8.358, 0.0, 11.505], [-10.865, 4.086, 11.505], [-10.865, 1.362, 11.505], [-12.537, 1.362, 9.271], [-12.537, 4.086, 9.271], [-15.044, 2.724, 9.271], [-2.507, 1.362, 9.271], [0.0, 0.0, 9.271], [-2.507, 4.086, 9.271], [-5.015, 2.724, 9.271], [-7.522, 1.362, 9.271], [-5.015, 0.0, 9.271], [-7.522, 4.086, 9.271], [-10.03, 2.724, 9.271], [-10.03, 0.0, 9.271], [-11.701, 0.0, 7.0], [-11.701, 2.724, 7.0], [-14.208, 1.362, 7.0], [-1.672, 0.0, 7.0], [-14.208, 4.086, 7.0], [-1.672, 2.724, 7.0], [-4.179, 1.362, 7.0], [-6.686, 0.0, 7.0], [-4.179, 4.086, 7.0], [-6.686, 2.724, 7.0], [-9.194, 1.362, 7.0], [-9.194, 4.086, 7.0]]}, "structure_after_dft": {"cell_A": [[0.0, 5.448, 0.0], [-15.044, 0.0, 0.0], [0.0, 0.0, 31.663]], "symbols": ["Zr", "Zr", "Se", "Se", "Se", "Se", "Se", "Se", "Zr", "Zr", "Se", "Se", "Se", "Se", "Se", "Se", "Zr", "Zr", "Se", "Se", "Se", "Se", "Se", "Se", "Zr", "Zr", "Se", "Se", "Se", "Se", "Se", "Se", "Pt", "Pt", "Pt", "Pt", "Pt", "Pt", "Pt", "Pt", "Pt", "Pt", "Pt", "Pt", "Pt", "Pt", "Pt", "Pt", "Pt", "Pt", "Pt", "Pt", "Pt", "Pt", "Pt", "Pt", "Pt", "Pt", "Pt", "Pt", "Pt", "Pt", "Pt", "Pt", "Pt", "Pt", "Pt", "Pt", "Pt", "Pt", "Pt", "Pt", "Pt", "Pt", "Pt", "Pt", "Pt", "Pt", "Pt", "Pt", "Pt", "Pt", "Pt", "Pt", "Pt", "Pt", "Pt", "Pt", "Pt", "Pt", "Pt", "Pt"], "positions_A": [[-19.468, 4.719, 22.92], [-17.604, 7.265, 19.801], [-19.616, 5.892, 18.447], [-17.6, 5.896, 24.536], [-19.516, 8.656, 18.419], [-17.6, 8.981, 24.552], [-19.424, 7.42, 21.905], [-17.602, 10.089, 20.909], [-15.732, 4.719, 22.918], [-13.839, 7.489, 20.011], [-15.592, 5.886, 18.446], [-13.862, 5.942, 24.536], [-15.686, 8.649, 18.419], [-13.817, 9.034, 24.534], [-15.777, 7.42, 21.903], [-13.839, 10.214, 20.992], [-11.946, 4.812, 22.92], [-10.082, 7.718, 19.8], [-11.994, 6.328, 18.418], [-10.078, 5.998, 24.552], [-12.094, 9.092, 18.446], [-10.077, 9.082, 24.536], [-11.902, 7.56, 21.905], [-10.08, 10.34, 20.909], [-8.21, 4.812, 22.918], [-6.317, 7.495, 20.012], [-8.164, 6.335, 18.419], [-6.295, 5.941, 24.538], [-8.069, 9.098, 18.446], [-6.34, 9.033, 24.532], [-8.255, 7.56, 21.902], [-6.316, 10.216, 20.992], [-0.107, 0.189, 16.045], [-0.108, 2.903, 16.037], [-2.581, 1.491, 16.004], [-5.046, 0.148, 16.049], [-2.582, 4.217, 15.952], [-5.035, 2.861, 16.042], [-7.631, 1.188, 16.036], [-10.103, -0.128, 15.952], [-7.627, 3.902, 16.045], [-10.101, 2.599, 16.004], [-12.558, 1.228, 16.041], [-12.566, 3.941, 16.049], [-14.208, 4.086, 13.751], [-14.208, 1.362, 13.751], [-1.672, 5.448, 13.751], [-4.179, 4.086, 13.751], [-1.672, 2.724, 13.751], [-4.179, 1.362, 13.751], [-6.686, 0.0, 13.751], [-9.194, 4.086, 13.751], [-6.686, 2.724, 13.751], [-9.194, 1.362, 13.751], [-11.701, 5.448, 13.751], [-11.701, 2.724, 13.751], [-13.373, 2.724, 11.54], [-13.373, 0.0, 11.54], [-0.836, 4.086, 11.54], [-3.343, 2.724, 11.54], [-0.836, 1.362, 11.54], [-3.343, 0.0, 11.54], [-5.851, 4.086, 11.54], [-8.358, 2.724, 11.54], [-5.851, 1.362, 11.54], [-8.358, 0.0, 11.54], [-10.865, 4.086, 11.54], [-10.865, 1.362, 11.54], [-12.537, 1.362, 9.331], [-12.537, 4.086, 9.331], [-15.044, 2.724, 9.331], [-2.507, 1.362, 9.331], [0.0, 0.0, 9.331], [-2.507, 4.086, 9.331], [-5.015, 2.724, 9.331], [-7.522, 1.362, 9.331], [-5.015, 0.0, 9.331], [-7.522, 4.086, 9.331], [-10.03, 2.724, 9.331], [-10.03, 0.0, 9.331], [-11.701, 0.0, 7.076], [-11.701, 2.724, 7.076], [-14.208, 1.362, 7.076], [-1.672, 0.0, 7.076], [-14.208, 4.086, 7.076], [-1.672, 2.724, 7.076], [-4.179, 1.362, 7.076], [-6.686, 0.0, 7.076], [-4.179, 4.086, 7.076], [-6.686, 2.724, 7.076], [-9.194, 1.362, 7.076], [-9.194, 4.086, 7.076]]}}], "notes_on_the_results": {"notes": ["in the slab's own method the sheet's conduction edge lies at +0.08 eV from the Fermi level, so with 0.1 eV of smearing electrons enter that band and hold the Fermi level there; the electron barrier uses HSE06's edge with its spin–orbit shift, which lies at +0.26 eV from that one", "a bond in the sheet has changed by over 10%, so the barriers only say where the free sheet's edges would lie"]}, "run_times": ["starting structure from the learned potential PET-MAD, 2 runs (80 to 92 atoms): 71 to 113 s each on 16 vCPUs (AMD EPYC).", "r²SCAN+rVV10 relaxation in our DFT code, 2 runs (80 to 92 atoms): 1,125 to 1,221 s each on 16 vCPUs (AMD EPYC, Intel Xeon).", "r²SCAN+rVV10 single point in our DFT code, 2 runs (80 to 92 atoms): 106 to 175 s each on 60 vCPUs (AMD EPYC).", "r²SCAN+rVV10 single points on the whole and its two parts in our DFT code, 2 runs (80 to 92 atoms): 383 to 461 s each on 16 vCPUs (Intel Xeon)."]}